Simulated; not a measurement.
{"formula": "K2CaMgAs2", "space_group": "P-4m2", "property": "spin–orbit splittings at the band edges", "method": {"name": "r²SCAN with spin–orbit coupling", "program": "dft", "known_error": "In our tests on 11 semiconductors with no atom heavier than tellurium, r²SCAN's split-off energies were typically 5% under the measured ones (in Carrier and Wei, arXiv:cond-mat/0403409), while its gaps are usually too narrow, and its spin splittings have had only one test against measurement (Sakano et al., arXiv:1205.3005)."}, "notes": ["The bands, and so the gap, were made self-consistent with spin–orbit coupling, with no atom moved.", "The remaining notes are on the crystal's structure and ground state.", "The gap in r²SCAN+rVV10 is typically 20 to 30% too narrow, by our tests."], "structure": {"cell": {"a": 4.778, "c": 7.714}, "sites": [["K", "2g", 0, 0.5, 0.3661], ["Ca", "1a", 0, 0, 0], ["Mg", "1b", 0.5, 0.5, 0], ["As", "2g", 0, 0.5, 0.8021]], "relaxed_in": "r²SCAN+rVV10", "starting_structure": "a calculated one from the Open Quantum Materials Database"}, "values": {"r²SCAN_gap_without_the_coupling_eV": 1.78, "r²SCAN_gap_with_the_coupling_eV": 1.74, "valence_top_at": "Z", "conduction_bottom_at": "Γ", "valence_spin_splitting_meV": 0, "valence_spin_splitting_coefficient_α_eV_Å": "under 0.05", "conduction_spin_splitting_meV": 0, "conduction_spin_splitting_coefficient_α_eV_Å": "under 0.05"}, "ground_state": {"method": "r²SCAN+rVV10", "program": "dft", "energy_above_hull_meV_per_atom": 15, "magnetic_order": "none"}, "notes_on_the_results": {"notes": ["Without the coupling, neither edge is a threefold level that lies clear of the other bands, so no split-off energy is given.", "Spins at the valence edge: the band's two branches lie within 1 meV of each other. Near Z they have no splitting that is linear in k, or one with a coefficient under 0.05 eV Å. The fit gives about 0.030, which is too small to be resolved here.", "Spins at the conduction edge: the band's two branches lie within 1 meV of each other. Near Γ they have no splitting that is linear in k, or one with a coefficient under 0.05 eV Å. The fit gives about 0.017, which is too small to be resolved here."]}, "run_times": {"this_property": ["r²SCAN single point, 2 runs (6 atoms): 6 s (75 k-points) and 18 s (216 k-points) on 4 vCPUs (Intel Xeon).", "r²SCAN single point with band energies, 3 runs (6 atoms, 75 k-points): from 11 s (bands at 12 k-points) to 25 s (bands at 59 k-points) on 4 vCPUs (Intel Xeon), summing to 57 s.", "r²SCAN+SOC single point with band energies (6 atoms, 75 k-points, with a search for the band edges over many further k-points): 31 s on 16 vCPUs (Intel Xeon).", "Together these used 14 vCPU-minutes."]}}